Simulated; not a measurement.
{"series": "Capture at the levels of O_C–H_i in 4H-SiC", "what_changes": "the charge", "about": "These values are gathered from the members' own records, and the series may have further members that aren't given here. A pair of members is compared in the methods that have both. The methods disagree on it if two put it in opposite orders, each by more than any stated margin, and it's otherwise too close to tell if one is within that margin. Signs are counted likewise. A percentage is null where the mean size is within the margin. Agreement between methods doesn't show that they're right.", "quantities": [{"quantity": "the level above the valence band, in eV", "methods_and_checks": ["DFT, in supercells of 120 to 224 sites, with the screened hybrid HSE06, r²SCAN with 1/ε∞ of exact exchange (DD-r²SCAN), the middle-range hybrid HISS and plain r²SCAN. Each has its own band edges and its own curves, along the line between the two charges' minima. A small v is a vacancy. HSE06's levels passed their lab check, missing 55 measured ones, mostly in Si, Ge and GaN, by 0.13 eV on average (10% of the gap), while HISS's and r²SCAN's failed it. HSE06's differences within a host missed by 0.14 eV, nearly their own mean size, its only three in oxides were about 0.4 eV too shallow, and no gate oxide or silicon nitride was checked."], "members": [{"member": "(+3/+2)", "note": "It lies on the hexagonal site of C. +2 is never the stable charge. Its own record has further notes.", "HSE06": 1.46, "DD-r²SCAN": 1.5, "HISS": 1.74, "r²SCAN": 0.99}, {"member": "(+1/0)", "note": "It lies on the quasi-cubic site of C. Its own record has further notes.", "HSE06": 2.9, "HISS": 3.23, "r²SCAN": 2.45}, {"member": "(0/-1)", "note": "It lies on the quasi-cubic site of C. Its own record has further notes. It's outside the gap in r²SCAN.", "HSE06": 2.89}]}, {"quantity": "the mean of the two charges' relaxation energies, in eV", "methods_and_checks": ["DFT, in supercells of 120 to 224 sites, with the screened hybrid HSE06, r²SCAN with 1/ε∞ of exact exchange (DD-r²SCAN), the middle-range hybrid HISS and plain r²SCAN. Each has its own band edges and its own curves, along the line between the two charges' minima. A small v is a vacancy. These missed their lab check: 20 in HSE06, mostly in GaN, were too large by 0.17 eV on average (53% of their mean), as an offset and not a factor, though changes within a host were good to 28%."], "members": [{"member": "(+3/+2)", "note": "It lies on the hexagonal site of C. +2 is never the stable charge. Its own record has further notes.", "HSE06": 0.8, "DD-r²SCAN": 0.9, "HISS": 0.96, "r²SCAN": 0.81}, {"member": "(+1/0)", "note": "It lies on the quasi-cubic site of C. Its own record has further notes. HSE06's and r²SCAN's rest on an extended curve.", "HSE06": 0.45, "DD-r²SCAN": 0.47, "HISS": 0.52, "r²SCAN": 0.35}, {"member": "(0/-1)", "note": "It lies on the quasi-cubic site of C. Its own record has further notes. HSE06's rests on an extended curve."}]}, {"quantity": "the classical barrier to capturing an electron, in eV, where the level is in the gap and the curves give one under 2.5", "methods_and_checks": ["DFT, in supercells of 120 to 224 sites, with the screened hybrid HSE06, r²SCAN with 1/ε∞ of exact exchange (DD-r²SCAN), the middle-range hybrid HISS and plain r²SCAN. Each has its own band edges and its own curves, along the line between the two charges' minima. A small v is a vacancy. These missed their lab check: half of 16 in HSE06 were 0.12 to 2.3 eV where the measured activation energy is under 0.09, so a high one doesn't show that the real capture is slow."], "members": [{"member": "(+3/+2)", "note": "It lies on the hexagonal site of C. +2 is never the stable charge. Its own record has further notes. HSE06's is not found, as the level stops moving. In HSE06 the carrier moves to other atoms on the way to the conduction band, and the curves follow it."}, {"member": "(+1/0)", "note": "It lies on the quasi-cubic site of C. Its own record has further notes. HSE06's, DD-r²SCAN's, HISS's and r²SCAN's rest on an extended curve.", "HSE06": 0.03, "DD-r²SCAN": 0.0, "HISS": 0.0, "r²SCAN": 0.02}, {"member": "(0/-1)", "note": "It lies on the quasi-cubic site of C. Its own record has further notes."}]}]}